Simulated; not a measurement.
{"formula": "BaCoIrP2", "space_group": "I-4m2", "property": "Bader charges", "method": {"name": "r²SCAN, with Bader's analysis of the density", "program": "our DFT code", "known_error": "In our tests on over 100 crystals, our DFT code's and VASP's mean charges of an element differed by 0.01 e in the median, and by about 0.3 e at most, in perchlorates, where our DFT code's match a calculation with all the electrons."}, "notes": ["A Bader charge is not an oxidation state: in a salt it's usually smaller, and in an alloy it also counts how the atoms share the space.", "Our own script averages the atoms' charges, and gives any maximum of the density on a bond between two like atoms of a non-metal or metalloid to those atoms.", "Electrons between the atoms, as in an electride, count as an atom's unless the density has a maximum there.", "The values leave out spin–orbit coupling.", "The remaining notes are on the crystal's structure and ground state.", "r²SCAN puts the magnetic metals Cr, Fe and Co too low in energy beside many of their compounds, so one that has been made can seem unstable, most of all where that element is among its competing phases."], "structure": {"cell": {"a": 3.828, "c": 12.844}, "sites": [["Ba", "2a", 0, 0, 0], ["Co", "2c", 0, 0.5, 0.25], ["Ir", "2d", 0, 0.5, 0.75], ["P", "4e", 0, 0, 0.348]], "relaxed_in": "r²SCAN", "starting_structure": "a calculated one from the Alexandria database"}, "values": {"mean_charges_e": {"Ba": 1.29, "Co": 0.25, "Ir": -0.52, "P": -0.51}, "mean_basin_volumes_Å3": {"Ba": 25.0, "Co": 11.6, "Ir": 19.1, "P": 19.2}}, "ground_state": {"method": "r²SCAN", "program": "our DFT code", "energy_above_hull_meV_per_atom": 28, "magnetic_order": "none"}, "run_times": {"this_property": ["Our DFT code, r²SCAN single point with Bader charges (5 atoms, 972 k-points): 20 s on 4 vCPUs (AMD EPYC)."]}}